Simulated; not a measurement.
{"formula": "VMo2Cr6", "space_group": "C2/m", "property": "plasma frequency and Fermi velocity", "method": {"name": "r²SCAN", "program": "The DFT code and BoltzTraP2 26.3.1", "known_error": "In our tests on 28 metals, its plasma frequencies missed the measured ones by 13% in the median and were mostly too high, most of all in the magnets Fe and FeSn, at 1.7 and 2.6 times the measured."}, "notes": ["BoltzTraP2 interpolated the bands from 4778 irreducible k-points. The sums over the Fermi surface are at 300 K, without spin–orbit coupling. The plasma frequency is Drude's, unscreened. All electrons are taken to have one mean free path λ, which isn't calculated. Correlations that make electrons heavier are left out.", "These are the figures of the magnetic order that is given, and can change much with that order.", "The remaining notes are on the crystal's structure and ground state.", "r²SCAN puts the magnetic metals Cr, Fe and Co too low in energy beside many of their compounds, so one that has been made can seem unstable, most of all where that element is among its competing phases.", "r²SCAN can give a metal moments that are too large, or that the real one lacks, and can choose the wrong order."], "structure": {"cell": {"a": 9.52, "b": 3.005, "c": 9.015, "beta": 108.72}, "sites": [["V", "2a", 0, 0, 0], ["Mo", "4i", 0.3333, 0, 0.7787], ["Cr", "4i", 0.0021, 0, 0.3359], ["Cr", "4i", 0.3317, 0, 0.113], ["Cr", "4i", 0.3346, 0, 0.4436]], "relaxed_in": "r²SCAN", "starting_structure": "a calculated one from the Alexandria database"}, "values": {"plasma_frequency_eV": 3.85, "rms_fermi_velocity_1e5_m_per_s": 4.66, "resistivity_times_mean_free_path_1e-16_ohm_m2": 17.0, "lowest_plasma_frequency_eV": 3.25, "highest_plasma_frequency_eV": 4.74, "resistivity_times_mean_free_path_along_best_axis_1e-16_ohm_m2": 11.5, "resistivity_times_mean_free_path_along_worst_axis_1e-16_ohm_m2": 23.6}, "ground_state": {"method": "r²SCAN", "program": "dft", "energy_above_hull_meV_per_atom": 113, "magnetic_order": "antiferromagnetic"}, "notes_on_the_results": {"notes": ["The plasma frequency is 4.74 eV along b, 3.38 at 9° from a and 3.25 at 9° from the normal to the ab plane, with a root mean square of 3.85. On their own k-mesh, these sums have 0.35 states per eV and atom at the Fermi level.", "The resistivity times λ is 11.5 × 10⁻¹⁶ Ω m² along b, 21.5 along a and 23.6 normal to the ab plane, with a harmonic mean of 17.0."]}, "run_times": {"this_property": ["r²SCAN single point with band energies, 26 runs (18 atoms, 390 k-points, spin-polarised): from 51 s (bands at 341 k-points) to 3.0 min (bands at 368 k-points) on 16 vCPUs, summing to 38 min.", "BoltzTraP2, band interpolation and Boltzmann transport, 4 runs (18 atoms, 20 bands): from 7 s (88 irreducible k-points) to 25 s (1,704 irreducible k-points) on 4 vCPUs (Intel Xeon), summing to 52 s.", "BoltzTraP2, band interpolation and Boltzmann transport (18 atoms, 20 bands, 4,778 irreducible k-points): 80 s on 32 vCPUs (AMD EPYC).", "Together these used 11 vCPU-hours."]}}